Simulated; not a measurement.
{"formula": "C24H32CdN4O14S2", "space_group": "P-1", "property": "relaxed structure and formation energy", "method": {"name": "r²SCAN+rVV10", "program": "dft", "known_error": "On molecular and organic crystals with hydrogen in our tests, none with a Hubbard U, it put 14 formation energies 0.1 eV per atom below their measured enthalpies, and made volumes 5% too small, on average. Its competing phases and elements may have used any of our builds. Put on one zero, their energies agreed within 0.13 meV per atom in nine of ten, but about one magnetic run in fifty ended in another state."}, "notes": ["The hull is built from a list of measured and predicted phases of these elements, in the same method. Most of those were relaxed by a learned potential and then loosely by DFT, which in a few left the potential's cell as it was.", "The formation energy leaves out zero-point energy, which matters with so much hydrogen, and in our tests those of compounds rich in N–H bonds lay 0.06 to 0.19 eV per atom below their measured enthalpies.", "An organic compound can lie far above the hull and still keep, since its bonds change only over high barriers.", "The groups are judged by their atoms' distances, and leave out bonds to metals.", "A label such as N1 counts that element's sites, in the structure's order.", "The formation energy is relative to N₂ molecules, H₂ molecules, hcp Cd, graphite, O₂ molecules and orthorhombic S₈.", "Our list of phases has no other structure of this formula, so none was compared.", "The gap in r²SCAN+rVV10 is typically 20 to 30% too narrow, by our tests."], "values": {"formation_energy_eV_per_atom": -0.483, "energy_above_hull_meV_per_atom": 166, "cohesive_energy_eV_per_atom": 4.72, "band_gap_eV": 3.11, "gap_is_direct": true, "least_direct_gap_eV": 3.11, "density_g_per_cm3": 1.76, "volume_Å3_per_atom": 9.53, "magnetic_order": "none", "covalent_groups_of_non_metals_per_formula_unit": {"C6H6N2O": 2, "C12H8O6S2": 1, "H2O": 6}, "dimensions_of_bonding": 1, "is_polar": false, "nearest_neighbours_Å": {"H–O": 0.97, "N–H": 1.02, "H–C": 1.08, "C–O": 1.24, "N–C": 1.33, "C–C": 1.38, "O–S": 1.46, "Cd–O": 2.29}, "neighbours": {"N1": "2 C at 1.34 Å (119° apart) and 1 Cd at 2.30 Å", "N2": "2 H at 1.02 Å (116° apart) and 1 C at 1.33 Å", "H1, H2, H5, H7, H10, H13, H14 and H15": "1 C at 1.08 Å", "H3, H4 and H6": "1 O at 0.99 Å, facing 1 O at 1.67 Å (O–H···O 168 to 176°)", "H8, H9 and H12": "1 O at 0.97 to 0.98 Å, facing 1 O at 1.81 to 1.83 Å (O–H···O 153 to 174°)", "H11": "1 N at 1.02 Å, facing 1 O at 1.89 Å (N–H···O 165°)", "H16": "1 N at 1.02 Å, facing 1 O at 2.01 Å (N–H···O 163°)", "Cd": "4 O (2 at 2.29 and 2 at 2.35 Å) and 2 N at 2.30 Å [CdO₄N₂ octahedron, angles 80 to 100°]", "C1, C4, C5, C6, C8 and C11": "1 H at 1.08 Å and 2 C at 1.38 to 1.40 Å (C–C–C 119 to 122°)", "C2 and C10": "3 C at 1.39 to 1.50 Å", "C3 and C9": "1 H at 1.08 Å, 1 N at 1.34 Å and 1 C at 1.38 Å (N–C–C 122 to 123°)", "C7": "2 C at 1.39 Å (120° apart) and 1 S at 1.77 Å", "C12": "1 O at 1.24 Å, 1 N at 1.33 Å (O–C–N 124°) and 1 C at 1.50 Å", "O1 and O3": "2 H at 0.97 to 0.99 Å (105 to 108° apart)", "O2": "2 H at 0.98 and 0.99 Å (107° apart) and 1 Cd at 2.29 Å", "O4": "1 S at 1.47 Å and 1 Cd at 2.35 Å (S–O–Cd 138°)", "O5": "1 C at 1.24 Å", "O6 and O7": "1 S at 1.46 to 1.47 Å", "S": "3 O (1 at 1.46 and 2 at 1.47 Å) and 1 C at 1.77 Å"}, "lowest_mixture_of_other_formulas": [{"formula": "(NH4)2CO3·H2O", "space_group": "Pnma", "share_of_atoms": 0.331, "formation_energy_eV_per_atom": -0.855, "structure_is_from": "OQMD"}, {"formula": "C", "share_of_atoms": 0.292}, {"formula": "H2O", "space_group": "R-3", "share_of_atoms": 0.253, "formation_energy_eV_per_atom": -1.067, "structure_is_from": "the Materials Project"}, {"formula": "(NH4)2SO4", "space_group": "Pna2_1", "share_of_atoms": 0.073, "formation_energy_eV_per_atom": -0.92, "structure_is_from": "the Materials Project"}, {"formula": "CdS", "space_group": "P6_3mc", "share_of_atoms": 0.026, "formation_energy_eV_per_atom": -0.786, "structure_is_from": "the Materials Project"}, {"formula": "(NH4)2S5", "space_group": "P2_1/c", "share_of_atoms": 0.024, "formation_energy_eV_per_atom": -0.3, "structure_is_from": "the Materials Project"}], "energy_above_that_mixture_meV_per_atom": 166}, "structure": {"cell": {"a": 6.66, "b": 10.318, "c": 11.445, "alpha": 76.49, "beta": 74.61, "gamma": 81.12}, "sites": [["N", "2i", 0.1787, 0.7934, 0.0482], ["N", "2i", 0.4177, 0.3203, 0.2454], ["H", "2i", 0.0654, 0.1031, 0.625], ["H", "2i", 0.0921, 0.3002, 0.8783], ["H", "2i", 0.0677, 0.79, 0.6599], ["H", "2i", 0.085, 0.1379, 0.18], ["H", "2i", 0.0818, 0.483, 0.2043], ["H", "2i", 0.1132, 0.6821, 0.774], ["H", "2i", 0.1313, 0.7053, 0.4757], ["H", "2i", 0.2174, -0.0033, 0.1894], ["H", "2i", 0.2504, 0.9021, 0.4507], ["H", "2i", 0.2862, 0.5558, 0.5587], ["H", "2i", 0.2634, 0.3157, 0.2514], ["H", "2i", 0.2978, 0.9317, 0.5689], ["H", "2i", 0.333, 0.3433, 0.9445], ["H", "2i", 0.466, 0.8703, -0.0184], ["H", "2i", 0.4825, 0.3625, 0.6596], ["H", "2i", 0.5019, 0.2322, 0.2705], ["Cd", "1a", 0, 0, 0], ["C", "2i", -0.003, 0.6878, 0.4476], ["C", "2i", 0.0606, 0.4421, 0.5309], ["C", "2i", 0.0761, 0.6862, 0.1087], ["C", "2i", 0.1137, 0.2023, 0.6102], ["C", "2i", 0.1755, 0.5646, 0.1553], ["C", "2i", 0.2358, 0.4577, 0.5709], ["C", "2i", 0.2872, 0.2207, 0.6482], ["C", "2i", 0.3483, 0.3487, 0.6287], ["C", "2i", 0.3871, 0.7819, 0.0304], ["C", "2i", 0.3921, 0.5527, 0.1378], ["C", "2i", 0.4985, 0.6636, 0.0728], ["C", "2i", 0.4814, 0.5725, 0.8144], ["O", "2i", -0.0013, 0.739, 0.7413], ["O", "2i", 0.145, 0.0639, 0.1353], ["O", "2i", 0.2002, 0.8938, 0.5397], ["O", "2i", 0.3083, 0.0776, 0.8639], ["O", "2i", 0.2899, 0.5701, 0.8316], ["O", "2i", 0.4008, 0.9643, 0.6893], ["O", "2i", 0.3667, 0.8857, 0.29], ["S", "2i", 0.4164, 0.0835, 0.7333]], "relaxed_in": "r²SCAN+rVV10", "before_relaxation": {"source": "a measured one from the Crystallography Open Database", "space_group": "P-1", "cell": {"a": 6.85, "b": 10.611, "c": 11.861, "alpha": 73.9, "beta": 75.33, "gamma": 80.06}, "sites": [["N", "2i", 0.1708, 0.7935, 0.0524], ["N", "2i", 0.4079, 0.3133, 0.2361], ["H", "2i", 0.0573, 0.122, 0.6371], ["H", "2i", 0.0648, 0.3082, 0.8927], ["H", "2i", 0.069, 0.794, 0.676], ["H", "2i", 0.081, 0.126, 0.17], ["H", "2i", 0.0989, 0.4895, 0.1809], ["H", "2i", 0.118, 0.702, 0.76], ["H", "2i", 0.1203, 0.6935, 0.4636], ["H", "2i", 0.212, 0.017, 0.161], ["H", "2i", 0.242, 0.884, 0.48], ["H", "2i", 0.2733, 0.5345, 0.5557], ["H", "2i", 0.2796, 0.3172, 0.2411], ["H", "2i", 0.299, 0.953, 0.572], ["H", "2i", 0.3819, 0.3466, 0.9193], ["H", "2i", 0.441, 0.854, 0.0117], ["H", "2i", 0.4548, 0.3488, 0.6532], ["H", "2i", 0.4753, 0.2393, 0.2627], ["Cd", "1a", 0, 0, 0], ["C", "2i", 0.0044, 0.6842, 0.4408], ["C", "2i", 0.0584, 0.4405, 0.5323], ["C", "2i", 0.0742, 0.6844, 0.1025], ["C", "2i", 0.1025, 0.2044, 0.6196], ["C", "2i", 0.1717, 0.5623, 0.147], ["C", "2i", 0.2307, 0.4518, 0.5702], ["C", "2i", 0.2749, 0.2167, 0.6534], ["C", "2i", 0.3392, 0.3402, 0.6296], ["C", "2i", 0.371, 0.78, 0.0458], ["C", "2i", 0.3777, 0.5489, 0.1408], ["C", "2i", 0.4785, 0.6593, 0.0881], ["C", "2i", 0.4983, 0.5788, 0.8124], ["O", "2i", 0.0074, 0.7472, 0.744], ["O", "2i", 0.1399, 0.0633, 0.1309], ["O", "2i", 0.2053, 0.8978, 0.5335], ["O", "2i", 0.298, 0.0703, 0.8652], ["O", "2i", 0.3154, 0.5769, 0.8226], ["O", "2i", 0.3763, 0.9635, 0.6999], ["O", "2i", 0.3894, 0.8978, 0.2818], ["S", "2i", 0.4006, 0.0764, 0.7391]]}}, "measured": ["Measured at an unlisted temperature: a = 6.850 Å, b = 10.611 Å, c = 11.861 Å, α = 73.90°, β = 75.33° and γ = 80.06° (Inorganic Chemistry, 2002; COD 4318512). The relaxed volume is 7.9% smaller. In the measured cell, the relaxed fractional coordinates put every atom but H within 0.21 Å of its measured place, and every H within 0.39 Å. A measured place of H is often rough, above all where it was found with X-rays, which hardly see H and put it too near the atom that it is bonded to."], "notes_on_the_results": {"notes": ["DFT reaches this structure both by itself and after a learned potential has taken the relaxation's first steps. No distortion of lower symmetry was looked for, except any that an order of spins or orbitals brings, so the crystal may be unstable against one.", "Its volume ends 8% smaller than in the measured structure from which it began. The calculation leaves out thermal and zero-point expansion.", "Through its 2 N and 4 O, Cd shares corners with 2 S. Through its 3 O, S shares a corner with 1 Cd. That count leaves out C.", "The strongest bonds, judged by their lengths, form chains and separate H₂O groups, and the shortest contact between those is H–O at 1.67 Å. That joins two of one kind of part, and not parts of different kinds. Between atoms other than H it is O–O at 2.64 Å.", "No moments survive from a start with parallel spins.", "The band gap is direct, at the zone-boundary point k = (0, 0.5, 0.5). The valence bands are as high at the zone-boundary point k = (0, 0, 0.5), to within 0.01 eV. Here k is in the reciprocal axes of the conventional cell."]}, "run_times": {"relaxation_and_ground_state": ["The learned potential PET-MAD, first guess at the structure, which DFT may not use (77 atoms): 57 s on 4 vCPUs (AMD EPYC).", "r²SCAN+rVV10 single point, 2 runs (77 atoms, 18 k-points, spin-polarised): 22 to 29 s each on 16 vCPUs (AMD EPYC).", "r²SCAN+rVV10 relaxation, 4 runs (77 atoms): from 31 s (12 k-points, 8 steps) to 62 s (18 k-points, 13 steps) on 16 vCPUs (AMD EPYC), summing to 2.8 min.", "r²SCAN+rVV10 single point with band energies, 2 runs (77 atoms, 18 k-points): 25 s (bands at 22 k-points) and 61 s (bands at 62 k-points) on 16 vCPUs.", "Together these used 85 vCPU-minutes."]}}